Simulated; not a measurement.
{"formula": "K2GeVF6", "space_group": "P-1", "property": "effective masses", "method": {"name": "r²SCAN+U without spin–orbit coupling or phonons, as the bare bands' conductivity masses, averaged over each edge's carriers at 300 K", "program": "The DFT code and BoltzTraP2 26.3.1"}, "notes": ["A carrier's mass is the harmonic mean over directions.", "The distance to the next band is the least at one k-point, among the states within 0.1 eV of the edge.", "A density-of-states mass is that of one band with both spins which would hold as many carriers.", "The moments are held in their order, which a real crystal may have lost at 300 K. Another order, even of nearly the same energy, can halve or double a heavy mass.", "Values are capped at 50 mₑ. A heavier mass is only rough, and the interpolation's noise can make it far too light.", "These masses can depend strongly on the U, and with the same U two codes differed by a quarter in one of our tests. Real carriers in such a crystal may hop as small polarons, which are left out.", "Coordinates of k are in the reciprocal axes of the conventional cell.", "The remaining notes are on the crystal's structure and ground state.", "In our tests on five chlorides and bromides, the gap in r²SCAN with a U was up to 1.5 eV too narrow. We have tested no fluoride, whose gap may be several eV too narrow.", "r²SCAN+U can choose the wrong magnetic order, or give one to a crystal that really has none."], "caution": "Some of these results are doubtful; see the notes after them.", "structure": {"cell": {"a": 5.948, "b": 5.997, "c": 6.025, "alpha": 59.36, "beta": 60.56, "gamma": 60.37}, "sites": [["K", "2i", 0.2483, 0.2472, 0.2531], ["Ge", "1a", 0, 0, 0], ["V", "1h", 0.5, 0.5, 0.5], ["F", "2i", 0.2095, 0.3061, 0.6926], ["F", "2i", 0.2473, 0.7537, 0.7307], ["F", "2i", 0.3155, 0.782, 0.2004]], "relaxed_in": "r²SCAN+U (U = 1 eV on V)", "starting_structure": "a calculated one from the Alexandria database"}, "values": {"electron_mass_mₑ": 1.2, "electron_masses_by_direction_mₑ": {"along [1−1−1]": 0.55, "at 8° from a": 2.5, "at 8° from [01−1]": 2.5}, "electron_density_of_states_mass_mₑ": 2.0, "effective_density_of_conduction_states_at_300_K_per_cm3": 6.9e+19, "conduction_bottom_at": "near k = (0.02, 0.25, 0.25)", "distance_to_the_next_conduction_band_of_its_spin_eV": 0.19, "distance_to_the_conduction_bottom_of_the_other_spin_eV": 0.16, "hole_mass_mₑ": 19, "hole_masses_by_direction_mₑ": {"along [1−11]": 14, "at 2° from [11−1]": 14, "along [1−1−1]": "over 50"}, "hole_density_of_states_mass_mₑ": 13, "effective_density_of_valence_states_at_300_K_per_cm3": 1.2e+21, "valence_top_at": "zone-boundary point k = (0.5, 0, 0.5)", "distance_to_the_next_valence_band_of_its_spin_eV": 0.0, "distance_to_the_valence_top_of_the_other_spin_eV": 2.44}, "ground_state": {"method": "r²SCAN+U", "program": "dft", "energy_above_hull_meV_per_atom": 187, "magnetic_order": "ferromagnetic", "kind_of_order_is_decided_in_this_method": false}, "notes_on_the_results": {"notes": ["Holes, whose edge lies at the zone-boundary point k = (0.5, 0, 0.5): 13.5 mₑ along [1−11], 14.0 at 2° from [11−1] and 67 along [1−1−1], with a harmonic mean of 18.8. Their density-of-states mass, that of one band with both spins which would hold as many carriers as all their valleys do, is 13.1 mₑ. At the edge's own wavevector, the next band of its spin lies 0.05 eV lower. Among the states within 0.1 eV of the edge, that vertical distance falls to zero. The other spin's edge lies about 2.44 eV lower.", "The remaining notes are on the crystal's structure and ground state.", "The magnetic order is undecided, since the lowest states are too close to rank with confidence.", "The gap depends on the order: in r²SCAN+U and on the same k-points, another state, with opposed spins and no net moment, has a gap that is 0.12 eV wider."], "on_the_method": {"known_error": "We have no test on magnets or on bands as narrow as its holes', whose masses depend strongly on the functional and the U, and whose real carriers often hop as small polarons."}}, "run_times": {"this_property": ["r²SCAN+U single point with band energies, 6 runs (10 atoms, 252 k-points, spin-polarised): from 15 s (bands at 2 k-points) to 61 s (bands at 320 k-points) on 16 vCPUs (Intel Xeon), summing to 3.7 min.", "BoltzTraP2, band interpolation and Boltzmann transport (10 atoms, 7 bands, 690 irreducible k-points): 13 s on 4 vCPUs (AMD EPYC).", "Together these used 60 vCPU-minutes."]}}